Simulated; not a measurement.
{"material": "amorphous Zn₆₁Ga₂₃In₁₆ oxide", "family": "amorphous oxide semiconductors", "design": {"base": "Zn", "second": "In", "second_percent": 16, "third": "Ga", "third_percent": 23, "fourth": null, "fourth_percent": 0}, "nominal_atomic_percent": {"Ga": 10.48, "In": 7.29, "O": 54.44, "Zn": 27.79}, "method": "One cell of this glass, which learned potentials quenched from the melt and DFT then relaxed. One cell's values scatter about the glass's. Springs kept the hot anions from pairing. So fast a quench leaves more disorder than a real glass has, and the composition may really crystallise or unmix. VASP then calculated the cells in r²SCAN+rVV10 at one k-point, without spin. A cell counts as relaxed if no force is over 0.15 eV/Å. A learned potential proposes how the ions follow a strain or a field, and directions in which it slides are pinned. That can leave one cell's modulus a fifth too high. The moduli are Voigt's averages, an upper bound. Neighbours are counted within 1.32 times the cation's usual distance to its three nearest anions, and their means are over the cations. The mean bond length averages each kind of bond's median. The formation energy is from the elements' crystals and molecules, whose runs had their own cutoff and k-meshes, with no correction. The electrons' responses are plain r²SCAN's. ε∞ is from our DFT code, by perturbation theory on a 3×3×3 mesh, with the cells as VASP had relaxed them. The ions' part of κ is VASP's, with Born charges from a finite field at one k-point. The spectrum is VASP's, of independent electrons on a 3×3×3 mesh, with the empty bands raised by HSE06's shift. Tauc's line is fitted where α is 30,000 to 200,000 per cm, and no gap is given where it ends well below the cells' lowest transitions. The index is at 633 nm, from our DFT code's ε∞, with that spectrum's dispersion.", "check_against_measurements": {"summary": "Against measurements on dense films and bulk glasses of oxides and oxynitrides, this method's mean error, and its root-mean-square error in a change, were: density 1% low and 5% (45 cases); Young's modulus 18% low and 21% (29 cases); index 1% high and 3% (34 cases); dielectric constant κ 3% low and 37% (76 cases); Tauc gap 13% low and 23% (31 cases, and 1 with no value). Over amorphous materials of all sorts, they were 1% high and 2% for 50 bond lengths, and 1% high and 13% for 53 coordination numbers. No formation energy or thermal conductivity was compared. Those cases had ε∞ from VASP's finite field at one k-point, so the index and κ with our DFT code's ε∞ haven't been compared with measurements.", "properties": {"density": {"bar": "met", "least_change_taken_as_resolved": "12%"}, "Young's modulus": {"bar": "missed, with an error in a change of 21% (23% among films), against a bar of 11% and 64% for predicting no change", "least_change_taken_as_resolved": "26%"}, "refractive index": {"bar": "missed, with an error in a change of 4.1% among films, against a bar of 3.5% and 19% for predicting no change", "least_change_taken_as_resolved": "7%"}, "dielectric constant κ": {"bar": "missed, with an error in a change of 37% (45% among films), against a bar of 15% and 90% for predicting no change", "least_change_taken_as_resolved": "57%"}, "mean bond length": {"bar": "missed, with an error in a change of 2.7% among films, against a bar of 2% and 22% for predicting no change", "least_change_taken_as_resolved": "4%"}, "mean coordination number": {"bar": "missed, with an error in a change of 13% (15% among films), against a bar of 10% and 69% for predicting no change", "least_change_taken_as_resolved": "17%"}}}, "atoms_in_the_cell": {"Ga": 10, "In": 8, "O": 55, "Zn": 28}, "density_g_per_cm3": 5.761, "youngs_modulus_gpa": 102.811, "mean_coordination": 4.457, "mean_bond_length_angstrom": 1.992, "formation_energy_ev_per_atom": -1.7, "static_dielectric_constant": 12.567, "refractive_index": 2.107, "bulk_modulus_gpa": 92.758, "shear_modulus_gpa": 39.084, "electronic_dielectric_constant": 4.175, "hse06_gap_between_levels_at_gamma_ev": 2.254, "failures": [], "structure_from_the_learned_potential": {"cubic_cell_side_angstrom": 10.798, "positions_angstrom": {"Ga": [[4.548, 1.188, 6.071], [3.367, 1.542, 2.96], [2.745, 0.047, 0.174], [4.974, 7.159, 0.909], [6.623, 7.209, 7.836], [5.54, 4.079, 6.61], [3.428, 7.513, 8.693], [9.22, 10.718, 2.382], [0.086, 5.711, 4.928], [10.532, 7.862, 2.48]], "In": [[6.587, 4.562, 9.993], [8.33, 3.927, 4.742], [0.646, 0.026, 4.381], [5.746, 10.342, 2.567], [2.659, 8.694, 2.586], [7.541, 1.487, 7.834], [5.571, 6.821, 4.4], [2.87, 5.169, 2.574]], "O": [[2.727, 1.718, 1.075], [4.09, 3.383, 2.635], [1.365, 7.049, 2.19], [0.665, 3.646, 6.274], [1.871, 5.11, 4.354], [2.987, 1.332, 7.053], [8.294, 3.121, 6.641], [8.456, 5.052, 0.204], [4.896, 1.41, 4.266], [9.67, 1.394, 8.387], [1.308, 0.29, 9.73], [7.023, 7.689, 6.096], [2.249, 8.812, 8.084], [2.7, 5.878, 8.252], [5.153, 8.086, 8.478], [2.22, 3.1, 9.135], [4.146, 0.344, 9.788], [2.219, 9.202, 4.609], [4.12, 7.103, 5.821], [7.848, 7.41, 9.176], [5.886, 5.578, 0.885], [3.759, 4.079, 6.374], [0.495, 10.274, 6.397], [9.124, 5.594, 5.8], [0.013, 9.697, 2.69], [3.602, 6.913, 10.492], [7.569, 2.71, 9.706], [7.708, 3.47, 2.79], [9.85, 1.263, 3.486], [5.952, 8.688, 1.11], [0.363, 6.995, 9.797], [10.015, 4.577, 8.611], [2.136, 4.721, 0.693], [2.161, 9.136, 0.545], [8.792, 0.131, 0.608], [10.232, 4.196, 3.748], [9.245, 7.716, 1.213], [7.353, 6.66, 3.311], [4.095, 6.938, 2.63], [6.199, 4.532, 4.933], [3.658, 10.538, 2.342], [6.504, 5.247, 7.878], [5.958, 1.42, 1.561], [10.218, 7.34, 4.196], [4.763, 3.53, 9.955], [5.611, 2.281, 7.219], [0.909, 6.589, 6.402], [7.772, 9.851, 3.108], [1.927, 1.63, 4.068], [5.469, 9.027, 4.22], [10.426, 2.523, 0.577], [8.033, 10.749, 6.436], [5.022, 10.281, 6.629], [6.943, 10.734, 9.26], [9.91, 9.542, 9.108]], "Zn": [[8.502, 4.954, 7.508], [1.856, 0.019, 7.878], [3.956, 9.032, 5.547], [10.228, 2.865, 7.397], [1.048, 3.244, 4.43], [5.88, 2.972, 3.374], [1.261, 8.444, 6.273], [8.135, 9.28, 9.745], [8.467, 7.222, 4.926], [0.851, 8.954, 9.735], [9.309, 6.681, 10.316], [3.926, 2.026, 8.869], [9.632, 10.362, 7.393], [1.451, 2.906, 0.125], [3.219, 4.746, 9.758], [7.589, 8.182, 2.033], [2.805, 5.749, 6.111], [2.256, 3.181, 7.193], [7.149, 1.119, 0.071], [1.676, 6.637, 0.312], [0.662, 5.86, 8.215], [9.707, 2.864, 2.336], [10.221, 0.654, 10.144], [5.228, 10.041, 8.64], [9.374, 3.523, 10.141], [7.559, 5.262, 1.936], [6.775, 9.685, 5.561], [4.559, 2.581, 0.803]]}}, "structure_relaxed_by_dft": {"cubic_cell_side_angstrom": 10.764, "positions_angstrom": {"Ga": [[4.525, 1.188, 6.038], [3.353, 1.542, 2.943], [2.749, 0.037, 0.187], [4.974, 7.147, 0.898], [6.613, 7.202, 7.825], [5.526, 4.071, 6.588], [3.414, 7.489, 8.651], [9.191, 10.694, 2.385], [0.085, 5.696, 4.911], [10.507, 7.846, 2.46]], "In": [[6.578, 4.561, 9.969], [8.311, 3.908, 4.717], [0.644, 0.028, 4.38], [5.729, 10.33, 2.575], [2.665, 8.656, 2.591], [7.517, 1.475, 7.806], [5.562, 6.784, 4.39], [2.862, 5.157, 2.561]], "O": [[2.709, 1.722, 1.074], [4.072, 3.384, 2.625], [1.369, 7.007, 2.195], [0.634, 3.649, 6.23], [1.866, 5.094, 4.339], [2.959, 1.333, 7.015], [8.264, 3.101, 6.61], [8.453, 5.023, 0.217], [4.902, 1.385, 4.23], [9.638, 1.37, 8.364], [1.304, 0.292, 9.716], [7.002, 7.674, 6.08], [2.233, 8.791, 8.056], [2.699, 5.846, 8.205], [5.138, 8.07, 8.463], [2.207, 3.093, 9.088], [4.144, 0.361, 9.764], [2.207, 9.182, 4.598], [4.119, 7.075, 5.816], [7.806, 7.394, 9.2], [5.879, 5.555, 0.897], [3.745, 4.051, 6.317], [0.475, 10.244, 6.386], [9.086, 5.578, 5.773], [0.032, 9.687, 2.663], [3.601, 6.861, 10.45], [7.537, 2.709, 9.664], [7.691, 3.443, 2.771], [9.819, 1.277, 3.498], [5.954, 8.686, 1.09], [0.372, 6.959, 9.758], [9.984, 4.548, 8.585], [2.117, 4.689, 0.692], [2.167, 9.075, 0.541], [8.729, 0.096, 0.605], [10.199, 4.204, 3.702], [9.217, 7.714, 1.188], [7.348, 6.643, 3.309], [4.1, 6.916, 2.625], [6.186, 4.531, 4.905], [3.642, 10.501, 2.312], [6.481, 5.238, 7.86], [5.923, 1.436, 1.562], [10.2, 7.354, 4.192], [4.756, 3.531, 9.904], [5.586, 2.268, 7.205], [0.896, 6.572, 6.389], [7.744, 9.83, 3.129], [1.927, 1.621, 4.071], [5.43, 8.989, 4.194], [10.385, 2.464, 0.57], [8.003, 10.714, 6.401], [5.001, 10.25, 6.613], [6.93, 10.702, 9.23], [9.866, 9.485, 9.103]], "Zn": [[8.476, 4.933, 7.477], [1.84, 0.03, 7.86], [3.936, 9.0, 5.544], [10.205, 2.833, 7.375], [1.041, 3.232, 4.39], [5.864, 2.962, 3.341], [1.239, 8.42, 6.251], [8.106, 9.259, 9.835], [8.458, 7.235, 4.927], [0.846, 8.917, 9.709], [9.294, 6.646, 10.272], [3.929, 2.03, 8.812], [9.575, 10.28, 7.384], [1.434, 2.885, 0.099], [3.213, 4.738, 9.729], [7.572, 8.162, 2.047], [2.791, 5.731, 6.081], [2.234, 3.187, 7.149], [7.097, 1.132, 0.063], [1.676, 6.614, 0.314], [0.666, 5.814, 8.187], [9.664, 2.861, 2.309], [10.183, 0.636, 10.122], [5.214, 10.015, 8.621], [9.346, 3.489, 10.107], [7.564, 5.256, 1.938], [6.734, 9.656, 5.538], [4.525, 2.598, 0.784]]}}, "run_times": ["r²SCAN response to a field in our DFT code, 4 runs (101 atoms): 27 to 34 s each on one H100."]}